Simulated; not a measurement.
{"formula": "Li2SrNbF8", "space_group": "I-4", "property": "relaxed structure and formation energy", "method": {"name": "r²SCAN", "program": "dft", "known_error": "On oxides and halides in our tests, it missed measured formation enthalpies by 0.07 eV per atom and volumes by 1% on average. Its competing phases and elements may have used any of our builds. Put on one zero, their energies agreed within 0.13 meV per atom in nine of ten, but about one magnetic run in fifty ended in another state."}, "notes": ["A learned potential took the relaxation's first steps, and DFT finished it. No distortion of lower symmetry was looked for, except any that an order of spins or orbitals brings, so the crystal may be unstable against one.", "The hull is built from a list of measured and predicted phases of these elements, in the same method. Most of those were relaxed by a learned potential and then loosely by DFT, which in a few left the potential's cell as it was.", "In our tests the cohesive energies of 22 transition metals missed by 0.4 eV per atom on average, and a compound carries its elements' errors in proportion.", "A label such as Li1 counts that element's sites, in the structure's order.", "The formation energy is relative to bcc Li, fcc Sr (ferromagnetic in r²SCAN, unlike the real metal; the moments lower that metal by about 8 meV per Sr atom), bcc Nb and F₂ molecules.", "Our list of phases has no other structure of this formula, so none was compared.", "r²SCAN can choose the wrong magnetic order, or give one to a crystal that really has none."], "caution": "Some of these results are doubtful; see the notes after them.", "structure": {"cell": {"a": 5.17, "c": 10.755}, "sites": [["Li", "2a", 0, 0, 0], ["Li", "2c", 0, 0.5, 0.25], ["Sr", "2b", 0, 0, 0.5], ["Nb", "2d", 0, 0.5, 0.75], ["F", "8g", 0.1261, 0.2906, 0.9064], ["F", "8g", 0.1864, 0.785, 0.3161]], "relaxed_in": "r²SCAN", "before_relaxation": {"source": "a calculated one from the Open Quantum Materials Database", "space_group": "I-4", "cell": {"a": 5.057, "c": 10.663}, "sites": [["Li", "2a", 0, 0, 0], ["Li", "2c", 0, 0.5, 0.25], ["Sr", "2b", 0, 0, 0.5], ["Nb", "2d", 0, 0.5, 0.75], ["F", "8g", 0.1281, 0.2837, 0.9076], ["F", "8g", 0.1805, 0.7801, 0.3182]]}}, "values": {"formation_energy_eV_per_atom": -3.506, "energy_above_hull_meV_per_atom": 6, "cohesive_energy_eV_per_atom": 5.04, "band_gap_eV": 1.67, "gap_is_direct": false, "least_direct_gap_eV": 1.7, "density_g_per_cm3": 4.0, "volume_Å3_per_atom": 11.98, "magnetic_order": "ferromagnetic", "kind_of_order_is_decided_in_this_method": false, "net_moment_μB_per_formula_unit": 1.0, "dimensions_of_bonding": 3, "is_polar": false, "nearest_neighbours_Å": {"Li–F": 1.9, "Nb–F": 2.09, "Sr–F": 2.43}, "neighbours": {"Li1": "4 F at 1.92 Å [LiF₄ tetrahedron, angles 106 to 117°]", "Li2": "4 F at 1.90 Å [LiF₄, with angles of 98 and 136°]", "Sr": "8 F (4 at 2.43 and 4 at 2.47 Å) [SrF₈ triangular dodecahedron]", "Nb": "8 F (4 at 2.09 and 4 at 2.10 Å) [NbF₈ triangular dodecahedron]", "F1": "1 Li at 1.92 Å, 1 Nb at 2.10 Å and 1 Sr at 2.43 Å", "F2": "1 Li at 1.90 Å, 1 Nb at 2.09 Å and 1 Sr at 2.47 Å"}, "shortest_distances_of_other_pairs_Å": {"Li–Sr": 3.66, "Li–Nb": 3.66, "Li–Li": 3.73, "Sr–Nb": 3.73}, "lowest_mixture_of_other_formulas": [{"formula": "SrNbF7", "space_group": "P2_1/m", "share_of_atoms": 0.45, "formation_energy_eV_per_atom": -3.729, "structure_is_by_analogy": true}, {"formula": "LiF", "space_group": "Fm-3m", "share_of_atoms": 0.333, "formation_energy_eV_per_atom": -3.171, "structure_is_from": "the Materials Project"}, {"formula": "Nb2F5", "space_group": "Im-3m", "share_of_atoms": 0.117, "formation_energy_eV_per_atom": -3.022, "structure_is_from": "the Materials Project"}, {"formula": "SrF2", "space_group": "Fm-3m", "share_of_atoms": 0.1, "formation_energy_eV_per_atom": -4.24, "structure_is_from": "the Materials Project"}], "energy_above_that_mixture_meV_per_atom": 6}, "notes_on_the_results": {"notes": ["The lowest orders that were compared lie within 1 meV per magnetic atom of each other, so in this method the crystal would order only below about 10 K, if at all, unless other pairs of spins couple more strongly.", "Through its 4 F, each Li shares corners with 4 Sr and 4 Nb. Through its 8 F, Sr shares edges with 4 Nb, and corners with 8 Li. Through its 8 F, Nb shares edges with 4 Sr, and corners with 8 Li.", "The magnetic order is undecided, since the lowest states are too close to rank with confidence.", "The gap depends on the order: in r²SCAN and on the same k-points, another state, with opposed spins and no net moment, has a gap that is 0.09 eV wider.", "The band gap is indirect, from Γ to the zone-boundary point k = (0.5, 0.5, 0). Both edges of the gap belong to the majority spin. The least direct gap within one spin lies at the zone-boundary point k = (0.5, 0.5, 0). Here k is in the reciprocal axes of the conventional cell.", "Without a U, the gap in r²SCAN of a compound with moments on an open d shell can be several times too narrow."]}, "run_times": {"relaxation_and_ground_state": ["The learned potential PET-MAD, first guess at the structure, which DFT may not use (12 atoms): 10 s on 4 vCPUs (Intel Xeon).", "r²SCAN single point, 7 runs: from 7 s (12 atoms, 4×4×4 k-mesh, light settings) to 28 s (12 atoms, 256 k-points, spin-polarised) on 4 vCPUs (Intel Xeon), summing to 1.9 min.", "r²SCAN single point, 2 runs (24 atoms, spin-polarised): 9 s (32 k-points, light settings) and 27 s (128 k-points) on 16 vCPUs (Intel Xeon).", "r²SCAN relaxation (12 atoms, 75 k-points, spin-polarised, 6 steps): 9 s on 16 vCPUs (Intel Xeon).", "r²SCAN single point with band energies (12 atoms, 256 k-points, bands at 81 k-points, spin-polarised): 11 s on 16 vCPUs (Intel Xeon).", "r²SCAN single point with band energies (12 atoms, 256 k-points, bands at 8 k-points, spin-polarised): 30 s on 4 vCPUs (Intel Xeon).", "Together these used 25 vCPU-minutes."]}}